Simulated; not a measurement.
{"formula": "C4H5N9Zn", "space_group": "P2_1/c", "property": "band gap", "method": {"name": "HSE06, without phonons or spin–orbit coupling, but for the values that name the coupling", "program": "dft", "known_error": "In our tests on crystals other than halides to which it gave 4 to 6 eV, HSE06 missed 14 measured band gaps by 0.4 eV on average, nearly always too narrow, and 28 edges of absorption by as much, either way."}, "notes": ["Coordinates of k are in the reciprocal axes of the conventional cell."], "values": {"band_gap_eV": 5.62, "gap_type": "indirect", "valence_top_at": "zone-boundary point k = (0.5, 0, 0)", "conduction_bottom_at": "Γ", "least_direct_gap_eV": 5.66, "least_direct_gap_at": "Γ", "band_gap_with_spin_orbit_eV": 5.62}, "structure": {"cell": {"a": 7.669, "b": 13.681, "c": 10.192, "beta": 129.6}, "sites": [["Zn", "4e", 0.0185, 0.1363, 0.4586], ["C", "4e", 0.016, 0.7462, 0.7954], ["C", "4e", 0.2111, 0.6958, 0.8259], ["C", "4e", 0.4375, 0.571, 0.3167], ["C", "4e", 0.4578, 0.6633, 0.4025], ["N", "4e", 0.0784, 0.2287, 0.634], ["N", "4e", 0.0969, 0.1818, 0.3172], ["N", "4e", 0.246, 0.5472, 0.1635], ["N", "4e", 0.2548, 0.2085, 0.2075], ["N", "4e", 0.2819, 0.0418, 0.6305], ["N", "4e", 0.2647, 0.1548, 0.316], ["N", "4e", 0.3088, 0.7383, 0.2748], ["N", "4e", 0.4104, 0.5002, 0.6224], ["N", "4e", 0.4871, 0.0699, 0.7587], ["H", "4e", 0.1506, 0.6304, 0.7458], ["H", "4e", 0.3324, 0.671, 0.9583], ["H", "4e", 0.3954, 0.721, 0.7493], ["H", "4e", 0.3651, 0.1854, 0.0093], ["H", "4e", 0.4034, 0.6481, 0.477]], "relaxed_in": "r²SCAN+rVV10", "starting_structure": "a measured one from the Crystallography Open Database"}, "ground_state": {"method": "r²SCAN+rVV10", "program": "dft", "energy_above_hull_meV_per_atom": 242, "band_gap_eV": 4.32, "magnetic_order": "none"}, "notes_on_the_results": {"notes": ["Spin–orbit coupling doesn't change the gap in r²SCAN on this structure, and so is taken not to change HSE06's.", "The remaining notes are on the crystal's structure and ground state.", "Its volume ends 7% smaller than in the measured structure from which it began. The calculation leaves out thermal and zero-point expansion."]}, "run_times": {"this_property": ["HSE06 single point with band energies (76 atoms, 8 k-points, bands at 5 k-points): 29 s on 32 vCPUs (AMD EPYC).", "r²SCAN single point, 2 runs (76 atoms): 13 s (12 k-points) and 20 s (48 k-points) on 16 vCPUs (AMD EPYC).", "r²SCAN single point with band energies, 2 runs (76 atoms, 12 k-points): 16 s (bands at 14 k-points) and 40 s (bands at 74 k-points) on 16 vCPUs (AMD EPYC).", "r²SCAN+SOC single point with band energies (76 atoms, 12 k-points, with a search for the band edges over many further k-points): 44 s on 16 vCPUs (AMD EPYC).", "Together these used 51 vCPU-minutes.", "Of these, the runs added for a study of the band edges with spin–orbit coupling (methods run: r²SCAN, r²SCAN+SOC) used 35 vCPU-minutes.", "A calculation may also rest on runs that weren't added for it."]}}